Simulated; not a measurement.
{"formula": "Ni3Cu2Ge2", "space_group": "R-3m", "property": "electric field gradients and quadrupole couplings", "method": {"name": "r²SCAN", "program": "our DFT code", "known_error": "In our tests on 74 crystals, 83 quadrupole couplings of various elements lay typically 10% from the measured ones, and within 25% four times in five, though small ones can be far off."}, "notes": ["The gradients are for atoms at rest. Vzz is the tensor's principal value of largest size. A coupling is the size of eQVzz/h, for the isotope's tabulated quadrupole moment Q (Stone, IAEA, INDC(NDS)-0833, 2021). A site's number counts its element's sites in the structure's order."], "caution": "Some of these results are doubtful; see the notes after them.", "values": {"sites": {"Ni1": {"Vzz_1e21_V_per_m2": -0.97, "asymmetry": 0.0, "isotope": "61Ni", "quadrupole_coupling_size_MHz": 3.82, "highest_NQR_line_MHz": 1.91}, "Ni2": {"Vzz_1e21_V_per_m2": -1.19, "asymmetry": 0.0, "isotope": "61Ni", "quadrupole_coupling_size_MHz": 4.68, "highest_NQR_line_MHz": 2.34}, "Cu": {"Vzz_1e21_V_per_m2": -3.29, "asymmetry": 0.0, "Vzz_axis": "along c (towards a neighbouring Ni)", "isotope": "63Cu", "quadrupole_coupling_size_MHz": 17.5, "highest_NQR_line_MHz": 8.74}, "Ge": {"Vzz_1e21_V_per_m2": 10.5, "asymmetry": 0.0, "isotope": "73Ge", "quadrupole_coupling_size_MHz": 49.7, "highest_NQR_line_MHz": 8.28}}}, "structure": {"cell": {"a": 3.966, "c": 18.643}, "sites": [["Ni", "3a", 0, 0, 0], ["Ni", "6c", 0, 0, 0.2709], ["Cu", "6c", 0, 0, 0.1352], ["Ge", "6c", 0, 0, 0.4041]], "relaxed_in": "r²SCAN", "starting_structure": "a calculated one from the Alexandria database"}, "ground_state": {"method": "r²SCAN", "program": "our DFT code", "energy_above_hull_meV_per_atom": 64, "magnetic_order": "none"}, "notes_on_the_results": {"notes": ["By Löwdin's projections, Cu's d orbitals hold 9.75 electrons, and dxy + dx²−y² − (dxz + dyz)/2 − dz² is −0.02, with z along the axis of Vzz. These counts move charge from anions to cations, so they compare only between sites with like neighbours, and to about 0.03 electron. A positive imbalance makes Vzz more positive, but uneven p orbitals, which aren't counted, often outweigh it.", "The gradient at Ni1 and Ni2 is less sure than the known error says. In our repeats of gradients over 0.3 × 10²¹ V/m² that passed our other checks, our DFT code's and VASP's sizes differed by over a quarter at 17 of 48 sites of Ni and 12 of 44 of Ir, against 4% of all others.", "At Ni1, Ni2 and Ge, a coarser mesh of k-points may change the gradient by up to a quarter, or by 0.04 × 10²¹ V/m² where it is small."]}, "run_times": {"this_property": ["Our DFT code, r²SCAN single point with electric field gradients (7 atoms, 5,324 k-points): 20 s on 16 vCPUs (AMD EPYC).", "Our DFT code, r²SCAN single point with electric field gradients (7 atoms, 2,560 k-points): 29 s on 4 vCPUs (AMD EPYC).", "Our DFT code, r²SCAN single point (7 atoms, 1,323 k-points): 18 s on 4 vCPUs (AMD EPYC).", "Together these used 8.5 vCPU-minutes."]}}